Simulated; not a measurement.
{"formula": "La3YO6", "space_group": "R-3", "property": "point defect", "of": {"defect": "F on O's site", "site": ["O", "18f", 0.0303, 0.2121, 0.4056]}, "method": {"name": "r²SCAN supercell at one k-point, searched from several starting structures in PBEsol, relaxed in VASP, given its energies by single points in our DFT code, corrected for its size, and set against HSE06's band edges", "program": "VASP 6.6.1 for the supercells' structures, with our DFT code for their energies, our DFT code for the band edges and the permittivity, and pydefect 0.10.1 for the correction", "known_error": "Twenty donors' levels were 0.15 eV from measured ones on average, but the seven deeper than 0.1 eV were 0.4 off and the worst 1.4; formation energies were 0.5 eV off for Schottky and Frenkel pairs, nearly all in halides, and a like calculation of neutral oxygen vacancies was 0.8 eV off. All those tests but the oxygen vacancies' had VASP's energies for the supercells, and not our DFT code's. The cells weren't relaxed again in our DFT code, which would usually change the energies only slightly. A capture's relaxation and emission peak are more sensitive to that."}, "notes": ["The remaining notes are on the crystal's structure and ground state.", "The gap in r²SCAN is typically 20 to 30% too narrow, by our tests."], "caution": "The crystal's structure or ground state is in some doubt; see the notes after the results.", "structure": {"cell": {"a": 10.145, "c": 11.787}, "sites": [["La", "18f", 0.0384, 0.2661, 0.2089], ["Y", "3a", 0, 0, 0], ["Y", "3b", 0, 0, 0.5], ["O", "18f", 0.0274, 0.1845, 0.8776], ["O", "18f", 0.0303, 0.2121, 0.4056]], "relaxed_in": "r²SCAN", "starting_structure": "a calculated one from the Alexandria database"}, "values": {"host_band_gap_eV": 5.38, "stable_charges": [1, 0, -1], "transition_levels": [{"charges": "+1/0", "above_valence_band_eV": 4.94, "below_conduction_band_eV": 0.45}, {"charges": "0/-1", "above_valence_band_eV": 5.1, "below_conduction_band_eV": 0.29}], "formation_energy_with_fermi_level_at_valence_band_top_eV": {"+1": -3.87, "0": 1.07, "-1": 6.17}, "formation_energy_with_fermi_level_in_mid_gap_eV": -1.18, "growth_for_these_energies": {"favours_the_defect": "most", "chemical_potentials_from_elements_at_0_K_eV": {"F": -6.34, "O": -6.14}, "in_equilibrium_with": ["elemental La", "solid La₂O₃ from the Materials Project", "solid LaOF from the Materials Project"]}, "unpaired_electrons": {"+1": 0, "0": 1, "-1": null}, "capture_of_a_carrier": {"charge_before": 0, "captures": "hole", "zero_phonon_line_eV": 4.94, "relaxation_energy_eV": null, "mean_phonon_energy_meV": null, "huang_rhys_factor": null, "classical_barrier_to_nonradiative_capture_eV": null, "emission_peak_if_radiative_eV": null, "emission_width_at_300_K_eV": null}}, "ground_state": {"method": "r²SCAN", "program": "our DFT code", "energy_above_hull_meV_per_atom": 4, "magnetic_order": "none"}, "notes_on_the_results": {"notes": ["Charges from +1 to −1 were calculated, in a supercell of 60 atoms whose images lie 10.1 Å apart. There, at one mean-value k-point, away from Γ, VASP relaxed 13 defect structures with PBEsol, and then, with r²SCAN, the best at each charge that the defect held. A relaxation stops, often at its first step in the second functional, once it is predicted to gain under 4 meV more in the first or 8 meV in the second, and that gain is counted. One that runs out of steps may have up to 50 meV left. The size correction (after Kumagai and Oba) uses a static permittivity of 14.9 to 16.6 by axis. Of two sites it is on the one that is lowest at a charge of +1, by 0.03 eV in PBEsol. Its other charges were started only there, and on another site its levels may differ.", "Aligned by the mean electrostatic potential, HSE06's valence-band top lies 0.69 eV below r²SCAN's, and its conduction-band bottom 0.36 eV above r²SCAN's, whose gap is 4.34 eV with the supercell's settings. Unless it is said below, a deep level stays put while those edges move, so its depth changes by that edge's shift.", "The formation energies and levels are from single points in our DFT code with r²SCAN, at the same k-point, on the structures that VASP relaxed: the perfect cell's and the defect's at charges of +1, 0 and −1, and also as the trapped electron distorts it. The elements' energies are our DFT code's too, as the chemical potentials are. The structures, the spins, the orbitals that decide which states count and the relaxation that follows a capture are VASP's. So are r²SCAN's own gap and band edges above, and the energy by which the perfect crystal traps a carrier, which therefore compares only roughly with the energies here.", "At a charge of +1, it has 1 Y at 2.41 Å and 3 La at 2.50 to 2.67 Å, where O had 1 Y at 2.30 Å and 3 La at 2.37 to 2.52 Å. At a charge of 0, with one unpaired electron and 69% of the atoms' spin on one Y and three La, it has 3 La at 2.49 to 2.56 Å, 1 Y at 2.50 Å and 3 O at 2.90 to 3.00 Å, where O had 1 Y at 2.30 Å, 3 La at 2.37 to 2.52 Å and 3 O at 3.00 to 3.10 Å. At a charge of −1, with two unpaired electrons and 73% of the atoms' spin on two Y and six La, it has 3 La at 2.49 to 2.57 Å, 1 Y at 2.53 Å and 2 O at 2.89 to 2.95 Å, where O had 1 Y at 2.30 Å, 3 La at 2.37 to 2.52 Å and 2 O at 3.00 to 3.10 Å, and lies 0.3 Å off the site.", "These energies put the crystal 4 meV per atom above its competing phases of other formulas, which is within the functional's error, so it is taken as level with them, which narrows the chemical potentials' range or fixes them.", "At a charge of 0 the defect can capture a hole from the valence-band top, which frees 4.94 eV. The energy that the atoms then give to phonons is too sensitive to the small forces that were left on the initial structure, so it isn't given, and nor is what follows from it. Any error in HSE06's gap passes into these energies. The hole is taken from its band's edge, though by this method it first traps itself in this crystal, by 0.47 eV, which would lower the zero-phonon line by as much.", "The spin isn't settled, since with no unpaired electrons the charge of −1 lies only about 0.08 eV higher than with two. Much of the conduction-band bottom lies on La, whose 4f levels r²SCAN misplaces, so the defect's levels are less sure than usual.", "F₂ and O₂ are taken as no richer than at 1000 K and 1 bar, and all else is at 0 K. With the Fermi level less than 3.87 eV above the valence-band top its energy is below zero, so it would form until it had pushed the Fermi level back.", "The level (0/−1) lies inside r²SCAN's own conduction band, and would leave the gap if it moved with that edge to HSE06's. The charge 0 is stable by only 0.08 eV, which is within this method's error, so it may not be stable at all. Each charge's spin was chosen at a k-point that splits degenerate levels, and in PBEsol unless another came close there, so a higher one may be the true one. Only the nearest neighbours are listed, so longer bonds may be left out. HSE06 often makes so wide a gap too narrow, by a few tenths of an eV or, in the widest, by over 2 eV, so levels may lie further from one edge or both than is given, and one just inside the true gap may be missed. The edges' error also passes into the formation energies of charged states, and of those with a shallow or localised carrier.", "The remaining notes are on the crystal's structure and ground state.", "Learned potentials relaxed some other structures of this formula and put them higher, and DFT didn't calculate them, so one may still be lower."]}, "run_times": {"this_property": ["Our DFT code, r²SCAN single point, 6 runs: from 11 s (20 atoms, 32 k-points) to 56 s (60 atoms, 1 k-point, spin-polarised, charged cell) on 4 vCPUs (Intel Xeon), summing to 3.6 min.", "Our DFT code, HSE06 single point with band energies (20 atoms, 3×3×3 k-mesh, bands at 1 k-point): 72 s on 16 vCPUs (AMD EPYC).", "Our DFT code, r²SCAN single point with band energies (20 atoms, 54 k-points, bands at 4 k-points): 6 s on 16 vCPUs (AMD EPYC).", "Our DFT code, r²SCAN single point with band energies (20 atoms, 54 k-points, bands at 13 k-points): 36 s on 4 vCPUs (Intel Xeon).", "Our DFT code, r²SCAN DFPT Γ-point phonons, permittivity and Born charges with their ground state (20 atoms, 32 k-points, further k-points of its own for the field's response): 32 s on 16 vCPUs (AMD EPYC).", "pydefect, finite-size charge corrections, 23 runs: 2 to 4 s each on 4 vCPUs (AMD EPYC), summing to 54 s.", "Its runs, timed or not, include those on the perfect crystal, and any on an element, but not those behind its hull of competing phases."]}}